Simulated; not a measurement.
{"formula": "K2GeAs2", "space_group": "Ibam", "property": "point defect", "of": {"defect": "interstitial K"}, "method": {"name": "HSE06 supercell at one k-point, with the atoms held where r²SCAN+rVV10 left them after a search in PBEsol, and corrected for its size", "program": "VASP 6.6.1, with our DFT code for the band gap and the permittivities, and pydefect 0.10.1 for the correction"}, "notes": ["Charges from +1 to −1 were calculated, in a supercell of 50 atoms whose images lie 12.3 Å apart. There, at one mean-value k-point, away from Γ, VASP relaxed six defect structures with PBEsol, and then, with r²SCAN+rVV10, the best at each charge that the defect held. A relaxation stops, often at its first step in the second functional, once it is predicted to gain under 4 meV more in the first or 8 meV in the second, and that gain is counted. One that runs out of steps may have up to 50 meV left. The size correction (after Kumagai and Oba) uses a static permittivity of 7.2 to 16.5 by axis.", "Only its likeliest places were calculated, so a lower one may have been missed. Only the nearest neighbours are listed, so longer bonds may be left out."], "caution": "Some of these results are doubtful; see the notes after them.", "structure": {"cell": {"a": 6.957, "b": 13.291, "c": 6.528}, "sites": [["K", "8j", 0.1662, 0.3575, 0], ["Ge", "4a", 0, 0, 0.25], ["As", "8j", 0.1736, 0.1039, 0]], "relaxed_in": "r²SCAN+rVV10", "starting_structure": "a measured one from the Crystallography Open Database"}, "values": {"host_band_gap_eV": 1.57, "stable_charges": [1, 0], "transition_levels": [{"charges": "+1/0", "above_valence_band_eV": null, "below_conduction_band_eV": null}]}, "ground_state": {"method": "r²SCAN+rVV10", "program": "our DFT code", "energy_above_hull_meV_per_atom": 0, "magnetic_order": "none"}, "notes_on_the_results": {"notes": ["VASP then ran HSE06 on two of the defect's structures and on the perfect cell, with the atoms held. Those are the states that were stable in r²SCAN or might become so, and the hybrid hasn't tested any other charge. The valence-band top is the perfect cell's highest level, moved by r²SCAN's step from its k-point to the true top, and the gap of 1.6 eV is HSE06's by our DFT code.", "A carrier is widely spread in the hybrid. In so small a cell its exchange with itself and the size correction then make its level too deep, so that isn't settled.", "As the Fermi level rises through the gap, the defect's charge goes from +1 to 0. (+1/0) isn't settled, and came out 1.39 eV above the valence-band top and 0.19 eV below the conduction-band bottom. No negative state was found to be stable in the gap.", "Counting from the valence-band top, the study from r²SCAN+rVV10's energies, in the same gap, has (+1/0) shallow, about 0.16 eV from the conduction-band bottom by a hydrogen-like model.", "At a charge of +1, it has 4 As at 3.16 Å, 4 K at 3.20 Å and 2 Ge at 3.48 Å. At a charge of 0, with one unpaired electron, it has 4 As at 3.13 Å, 4 K at 3.24 Å and 2 Ge at 3.47 Å.", "At a charge of 0 a carrier has a wide orbital, which in so small a cell gains up to 0.09 eV too much by exchange with itself, so it may be bound that much less.", "The remaining notes are on the crystal's structure and ground state.", "At its size, the gap in r²SCAN+rVV10 is typically 20 to 40% too narrow, by our tests, and can be under half the real one."], "on_the_method": {"known_error": "This sort of defect wasn't checked systematically, but donors' levels deeper than 0.1 eV were 0.3 eV from measured ones on average, and anion vacancies' 0.5 eV."}}, "run_times": {"this_property": ["Our DFT code, r²SCAN single point, 2 runs (10 atoms): 6 s (32 k-points) and 16 s (128 k-points) on 4 vCPUs (AMD EPYC).", "Our DFT code, r²SCAN single point with band energies, 3 runs (10 atoms, 32 k-points): from 12 s (bands at 17 k-points) to 22 s (bands at 61 k-points) on 4 vCPUs (AMD EPYC), summing to 46 s.", "Our DFT code, HSE06 single point with band energies (10 atoms, 48 k-points, bands at 2 k-points): 22 min on 16 vCPUs (Intel Xeon).", "Our DFT code, r²SCAN single point with band energies (10 atoms, 75 k-points, bands at 4 k-points): 14 s on 4 vCPUs (Intel Xeon).", "Our DFT code, r²SCAN DFPT Γ-point phonons, permittivity and Born charges with their ground state (10 atoms, 75 k-points, further k-points of its own for the field's response): 53 s on 16 vCPUs (Intel Xeon).", "pydefect, finite-size charge corrections, 7 runs: 2 to 3 s each on 4 vCPUs, summing to 16 s.", "Its runs, timed or not, include those on the perfect crystal, and the semilocal search for the defect's structures."]}}